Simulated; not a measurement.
{"formula": "Mg5In2Sn", "space_group": "Immm", "property": "optical response and colour of a metal", "method": {"name": "r²SCAN", "program": "dft", "known_error": "In our tests on 21 metals, its reflectance near 633 nm missed the measured one by 4 percentage points in the median, but by 19 to 28 in copper, TiN and AuAl₂, and in an earlier test by 38 in VN."}, "notes": ["The spectrum is that of independent particles, without local fields or spin–orbit coupling. The free electrons' damping isn't calculated, but taken as 0.1 eV. The transitions between bands are smeared by 0.1 eV, and their lifetimes, which would smooth peaks and dips, are left out.", "A reflectance is a flat surface's at normal incidence, and the colour is that of its mirror reflection in daylight. They and ε are means over polarisations. The film is free-standing and has that mean ε, and the sunlight is AM1.5G. The sphere is far smaller than the wavelength, and a value for a range is a mean over photon energy.", "The lowest plasmon is taken as the first energy at which ε₁ rises through zero with an ε₂ under 2, or under 5 if that zero is sharp. The strongest peak of energy loss can lie far higher. Over 8 eV ε₁ often grazes zero, so the plasmon can be many eV wide, and another zero could have counted. Its energy hasn't been tested against measurement."], "structure": {"cell": {"a": 6.363, "b": 6.435, "c": 8.807}, "sites": [["Mg", "2a", 0, 0, 0], ["Mg", "8k", 0.25, 0.25, 0.25], ["In", "2c", 0.5, 0.5, 0], ["In", "2d", 0.5, 0, 0.5], ["Sn", "2b", 0, 0.5, 0.5]], "relaxed_in": "r²SCAN", "starting_structure": "a calculated one from the Alexandria database"}, "values": {"unscreened_plasma_energy_of_free_electrons_eV": 7.35, "least_unscreened_plasma_energy_over_polarisations_eV": 7.18, "polarisation_of_plasmon_and_onset": "none, as they are those of the mean ε", "lowest_plasmon_eV": 11.89, "interband_onset_eV": null, "reflectance_percent": {"450 nm": 81, "550 nm": 80, "633 nm": 80, "650 nm": 79}, "permittivity_at_633_nm": {"ε1": -29, "ε2": 28}, "interband_ε2": {"0.5 eV": 92, "0.75 eV": 54, "1 eV": 37, "1.25 eV": 36, "1.5 eV": 44, "2 eV": 26, "3 eV": 9.0, "5 eV": 1.4}, "plasmonic_quality_−ε1/ε2_at_633_nm": 1.1, "colour_CIELAB": {"L*": 92, "a*": 0, "b*": 0, "C*": 0}, "sunlight_absorbed_by_an_opaque_piece_percent": 20, "daylight_through_a_10_nm_film_percent": 14, "width_of_hyperbolic_range_eV": 0.0, "absorption_of_a_small_sphere_in_water_um2_per_um3": {"400 to 700 nm": 7.0, "700 to 1350 nm": 2.6}, "mean_interband_ε2_from_800_to_2500_nm": 48}, "ground_state": {"method": "r²SCAN", "program": "dft", "energy_above_hull_meV_per_atom": 59, "magnetic_order": "none"}, "notes_on_the_results": {"notes": ["The free electrons' plasma energy is 7.35 eV (7.2 along a, 7.6 along b and 7.2 along c). With the transitions between bands, the lowest plasmon lies at 11.89 eV, where the mean ε₁ rises through zero and ε₂, with the free electrons' part, is 0.10.", "Up to 8 eV, the mean ε₂ of the transitions between bands has a local peak of 44 at 1.5 eV. It is already over 1 at 0.3 eV, the lowest energy that is looked at, so no onset is given. A clear window, in which it stays under 1 just above the plasmon, is looked for only where the plasmon lies under 5 eV.", "At 633 nm, by axis, ε is −34 + 28i along a, −36 + 24i along b and −19 + 32i along c. Depending on the polarisation, it reflects 82% along a, 84% along b and 72% along c, a contrast of 12 points.", "The absorption of a small sphere of it in water has no strong, clear peak between 0.5 and 5 eV, but rises to 101 μm² per μm³ by 5 eV. The sphere's plasmon needs ε₁ near −3.5 and a small ε₂."]}, "run_times": {"this_property": ["r²SCAN single point with independent-particle optics (8 atoms, 7×7×7 k-mesh, 100 bands, k·p interpolation between the k-points): 83 s on 4 vCPUs (AMD EPYC)."]}}